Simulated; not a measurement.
{"formula": "TbPt2Si", "space_group": "Pnma", "property": "Bader charges", "method": {"name": "r²SCAN, with Bader's analysis of the density", "program": "our DFT code", "known_error": "In our tests on ten compounds of lanthanides with 4f in the core, our DFT code's charge on the lanthanide was 0.03 to 0.08 e higher than VASP's, and no other element's differed by more."}, "notes": ["A Bader charge is not an oxidation state: in a salt it's usually smaller, and in an alloy it also counts how the atoms share the space.", "Our own script averages the atoms' charges, and gives any maximum of the density on a bond between two like atoms of a non-metal or metalloid to those atoms.", "Electrons between the atoms, as in an electride, count as an atom's unless the density has a maximum there.", "The values leave out spin–orbit coupling.", "The remaining notes are on the crystal's structure and ground state.", "Tb is calculated as trivalent, with its 4f electrons held in the core, so their moment and levels are left out. Its PAW file is pslibrary's, regenerated with an added f projector that was set by agreement with VASP.", "The ground state's values with spin–orbit coupling are our DFT code's without it, plus the changes that VASP finds in r²SCAN, since our DFT code can't add it with our PAW files that hold 4f electrons in the core."], "structure": {"cell": {"a": 7.32, "b": 6.916, "c": 5.531}, "sites": [["Tb", "4c", 0.0266, 0.25, 0.138], ["Pt", "8d", 0.1802, 0.051, 0.5907], ["Si", "4c", 0.378, 0.25, 0.862]], "relaxed_in": "r²SCAN", "starting_structure": "a calculated one from the Materials Project"}, "values": {"mean_charges_e": {"Tb": 1.71, "Pt": -1.18, "Si": 0.66}, "mean_basin_volumes_Å3": {"Tb": 15.3, "Pt": 21.5, "Si": 11.7}}, "ground_state": {"method": "r²SCAN", "program": "our DFT code", "energy_above_hull_meV_per_atom": 0, "magnetic_order_without_4f_moments": "none"}, "run_times": {"this_property": ["Our DFT code, r²SCAN single point with Bader charges (16 atoms, 336 k-points): 32 s on 16 vCPUs (AMD EPYC)."]}}